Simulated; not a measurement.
{"formula": "HfCu2P2", "space_group": "P-3m1", "property": "electron–phonon coupling and superconductivity", "method": {"name": "Harmonic phonons and their coupling to the electrons by linear response in r²SCAN, without spin–orbit coupling, and then the isotropic Eliashberg equations, with an assumed μ* of 0.13, the conventional value (arXiv:cond-mat/9604124), which we take at the phonons' root mean square energy", "program": "dft", "known_error": "In our tests on 39 superconductors it gave 0.3 to 5.5 times the measured transition temperature, and typically 1.3 times, on 20 its λ was typically 1.5 times the value inferred from experiment, and a few metals that hardly superconduct, or don't, got transitions of up to 12 K."}, "notes": ["The mesh of phonons stands for a supercell 11 Å wide. The electrons' smearing of 0.4 eV, with which the phonons were calculated, can hide a weak charge-density wave. For the sums over the Fermi surface, the phonons and their coupling were interpolated onto a much denser mesh.", "With an eighth of the points on the mesh for the Fermi surface, λ comes out within 1%. The full mesh's density of states is within 3% of the converged one. The phonons' own mesh wasn't refined. At q = (0.5, 0, 0) and q = (0.5, 0, 0.5) in the reciprocal axes of the cell that is given, where a distortion would double the primitive cell, the phonons are merely interpolated, so an instability there could be missed.", "A transition temperature of zero means that none was found down to 0.1 K."], "structure": {"cell": {"a": 3.782, "c": 6.134}, "sites": [["Hf", "1a", 0, 0, 0], ["Cu", "2d", "1/3", "2/3", 0.3646], ["P", "2d", "1/3", "2/3", 0.7527]], "relaxed_in": "r²SCAN", "starting_structure": "a calculated one from the Materials Project"}, "values": {"electron_phonon_coupling_lambda": 0.13, "lambda_by_the_element_that_moves": {"Hf": 0.03, "Cu": 0.06, "P": 0.04}, "three_lowest_branches_share_of_lambda_percent": 20, "most_strongly_coupled_share_of_the_zone_that_gives_half_of_lambda_percent": 16, "superconducting_temperature_K": 0.0, "superconducting_temperature_at_other_mu_star_K": {"0.10": 0, "0.16": 0}, "superconducting_temperature_anisotropic_K": 0.0, "sommerfeld_coefficient_with_phonon_enhancement_mJ_per_K2_per_mol_of_formula_units": 1.3, "states_of_both_spins_at_fermi_level_per_eV_per_atom": 0.1, "plasma_energy_eV": 2.6, "root_mean_square_fermi_speed_1e6_m_per_s": 0.63, "coupling_weighted_logarithmic_mean_phonon_energy_meV": 19, "coupling_weighted_root_mean_square_phonon_energy_meV": 25, "lambda_times_mean_square_phonon_energy_meV2": 84, "phonon_energy_below_which_half_of_lambda_lies_meV": 15, "highest_phonon_energy_meV": 48}, "ground_state": {"method": "r²SCAN", "program": "dft", "energy_above_hull_meV_per_atom": 0, "magnetic_order": "none"}, "run_times": {"this_property": ["r²SCAN single point, 2 runs (5 atoms): 3 s (144 k-points) and 13 s (1,352 k-points) on 4 vCPUs.", "r²SCAN relaxation (5 atoms, 600 k-points, 2 steps): 8 s on 4 vCPUs (Intel Xeon).", "r²SCAN DFPT electron–phonon coupling with its ground state, Boltzmann resistivity and Eliashberg equations (5 atoms, 486 k-points, 18-point q-mesh, 9,216-point fine k- and q-mesh): 11 min on 60 vCPUs (AMD EPYC).", "Together these used 11 vCPU-hours."]}}